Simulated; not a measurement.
{"formula": "Sc4BCl6", "space_group": "Pbam", "property": "band gap", "method": {"name": "HSE06, without phonons or spin–orbit coupling", "program": "dft", "known_error": "In our tests HSE06 closed several narrow gaps, of up to 0.3 eV, and an optical one of 0.75 eV. A zero can also be false where the real crystal has a lower symmetry."}, "notes": ["The calculation keeps the crystal's symmetry, so it could miss a gap that needs orbitals or charges to order, or atoms to pair."], "values": {"band_gap_eV": 0.0}, "structure": {"cell": {"a": 11.987, "b": 12.188, "c": 3.6}, "sites": [["Sc", "4g", 0.1311, 0.1412, 0], ["Sc", "4h", 0.0993, 0.9108, 0.5], ["B", "2a", 0, 0, 0], ["Cl", "4g", 0.218, 0.805, 0], ["Cl", "4h", 0.0341, 0.2577, 0.5], ["Cl", "4h", 0.2422, 0.5569, 0.5]], "relaxed_in": "r²SCAN", "starting_structure": "a measured one from the Crystallography Open Database"}, "ground_state": {"method": "r²SCAN", "program": "dft", "energy_above_hull_meV_per_atom": 0, "band_gap_eV": 0.0, "magnetic_order": "none"}, "notes_on_the_results": {"notes": ["The remaining notes are on the crystal's structure and ground state.", "The ground state's Fermi level lies about 0.2 eV above a gap of about 0.5 eV, with 2 electrons between them for every 22 atoms."]}, "run_times": {"this_property": ["HSE06 single point with band energies (22 atoms, 32 k-points, bands at 5 k-points): 3.0 min on 32 vCPUs (AMD EPYC)."]}}